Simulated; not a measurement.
{"formula": "MnTiV2O6", "space_group": "P1", "property": "orbital make-up of the electronic states", "method": {"name": "r²SCAN+U (U = 1.7 eV on Mn, 1.4 eV on Ti and 1 eV on V), with Löwdin's projections of the states", "program": "our DFT code", "known_error": "In our tests on eleven compounds of Cr to Ni, VASP's U, which acts on other orbitals than our DFT code's, gave the d states 1 to 9 points more of the valence edge, in one made the lowest empty state another band's, and moved the d states' centre up by up to 0.4 eV and the anion's p down by up to 0.6 in the five where those were compared, while another choice of orbitals often changes a share by 10 to 60% of itself."}, "notes": ["Our DFT code projects the states on free atoms' orbitals, made orthogonal by Löwdin's method, and our own script averages over energy, so counts and shares are approximate.", "A shell's centre is the mean energy of the middle 80% of its filled states, over all its element's atoms, and its marks are the means around their 10% and 90% points. Its count includes its share of the bonds, so a formally empty shell has one too.", "What a shell has below the lowest energy that is counted, as in the 2s bands of N, O and F, is left out, so its count can be short.", "Energies are from the valence-band top, and states are counted down to −12 eV. A shell may have gaps between its marks, so its centre is a mean and needn't be a level. Weight in a distant band can pull a mark far out, and the centre too.", "The U lowers the filled states of the shell that it acts on and raises the empty ones, so these figures depend on its size.", "The shares of the highest filled and the lowest empty state are means over any states that are degenerate with them. Those within 0.3 eV can differ, since a flatter band nearby can outweigh that state.", "The rest of the states lies in shells that aren't named, such as most elements' outer s, or in no orbital, as between the atoms. Most metals' empty p shells aren't projected on, so their neighbours' counts and shares take in part of that weight.", "The remaining notes are on the crystal's structure and ground state.", "In our tests on oxides, the gap in r²SCAN with a U missed measured ones by 0.5 eV on average, and was about as often too wide as too narrow.", "r²SCAN+U can choose the wrong magnetic order, or give one to a crystal that really has none.", "With a U, an order of the d orbitals can distort a crystal far more than it really does."], "caution": "The crystal's structure or ground state is in some doubt; see the notes after the results.", "values": {"filled_shells": {"Mn 3d": {"electrons_per_atom": 5.2, "centre_eV": -2.98, "lower_mark_eV": -5.7, "upper_mark_eV": -0.9}, "Ti 3d": {"electrons_per_atom": 1.9, "centre_eV": -5.04, "lower_mark_eV": -6.5, "upper_mark_eV": -1.9}, "V 3d": {"electrons_per_atom": 3.1, "centre_eV": -2.54, "lower_mark_eV": -6.1, "upper_mark_eV": -0.2}, "O 2p": {"electrons_per_atom": 5.0, "centre_eV": -4.54, "lower_mark_eV": -6.4, "upper_mark_eV": -2.5}}, "shares_within_0.3_eV_of_the_valence_band_top_percent": {"V 3d": 76, "O 2p": 19, "Ti 3d": 2, "Mn 3d": 1, "the rest": 2}, "shares_within_0.3_eV_of_the_conduction_band_bottom_percent": {"V 3d": 74, "Ti 3d": 12, "O 2p": 10, "Mn 3d": 1, "the rest": 2}, "shares_of_the_highest_filled_state_percent": {"V 3d": 72, "O 2p": 22, "Ti 3d": 3, "Mn 3d": 1, "the rest": 2}, "shares_of_the_lowest_empty_state_percent": {"V 3d": 70, "Ti 3d": 18, "O 2p": 8, "Mn 3d": 2, "the rest": 2}, "other_spins_edge_below_the_valence_band_top_eV": 0.68, "other_spins_edge_above_the_conduction_band_bottom_eV": 0.6, "top_and_bottom_have_opposite_spins": false}, "structure": {"cell": {"a": 5.09, "b": 5.098, "c": 5.462, "alpha": 89.73, "beta": 62.58, "gamma": 60.58}, "sites": [["Mn", "1a", 0, 0, 0], ["Ti", "1a", 0.9942, 0.5055, 0.5253], ["V", "1a", 0.5825, 0.707, 0.1324], ["V", "1a", 0.5826, 0.203, 0.6313], ["O", "1a", 0.0756, 0.5893, 0.8379], ["O", "1a", 0.0921, 0.7953, 0.3506], ["O", "1a", 0.4466, 0.1263, 0.3555], ["O", "1a", 0.5, 0.9173, 0.8358], ["O", "1a", 0.7552, 0.329, 0.8288], ["O", "1a", 0.7656, 0.4395, 0.3548]], "relaxed_in": "r²SCAN+U (U = 1.7 eV on Mn, 1.4 eV on Ti and 1 eV on V)", "starting_structure": "a calculated one from the Alexandria database"}, "ground_state": {"method": "r²SCAN+U", "program": "our DFT code", "energy_above_hull_meV_per_atom": 29, "magnetic_order": "ferrimagnetic"}, "notes_on_the_results": {"notes": ["The remaining notes are on the crystal's structure and ground state.", "The crystal's relaxation began in space group R3 with 10 atoms in the primitive cell, and didn't keep that symmetry.", "The electrons with a U may settle in several states, and this is the lowest that a search found in this cell."]}, "run_times": {"this_property": ["Our DFT code, r²SCAN+U single point with density of states (10 atoms, 392 k-points, 2,340-point k-mesh for the density of states, spin-polarised): 2.7 min on 16 vCPUs (AMD EPYC)."]}}